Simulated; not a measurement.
{"formula": "V3Fe4Ga", "space_group": "R-3m", "property": "plasma frequency and Fermi velocity", "method": {"name": "r²SCAN", "program": "The DFT code and BoltzTraP2 26.3.1", "known_error": "In our tests on 28 metals, its plasma frequencies missed the measured ones by 13% in the median and were mostly too high, most of all in the magnets Fe and FeSn, at 1.7 and 2.6 times the measured."}, "notes": ["BoltzTraP2 interpolated the bands from 512 irreducible k-points. The sums over the Fermi surface are at 300 K, without spin–orbit coupling. The plasma frequency is Drude's, unscreened. All electrons are taken to have one mean free path λ, which isn't calculated. Correlations that make electrons heavier are left out.", "These are the figures of the magnetic order that is given, and can change much with that order.", "The remaining notes are on the crystal's structure and ground state.", "r²SCAN puts the magnetic metals Cr, Fe and Co too low in energy beside many of their compounds, so one that has been made can seem unstable, most of all where that element is among its competing phases.", "r²SCAN can give a metal moments that are too large, or that the real one lacks, and can choose the wrong order."], "structure": {"cell": {"a": 4.126, "c": 20.44}, "sites": [["V", "3a", 0, 0, 0], ["V", "6c", 0, 0, 0.2457], ["Fe", "6c", 0, 0, 0.12], ["Fe", "6c", 0, 0, 0.3728], ["Ga", "3b", 0, 0, 0.5]], "relaxed_in": "r²SCAN", "starting_structure": "a calculated one from the Alexandria database"}, "values": {"plasma_frequency_eV": 3.02, "rms_fermi_velocity_1e5_m_per_s": 2.28, "resistivity_times_mean_free_path_1e-16_ohm_m2": 13.3, "lowest_plasma_frequency_eV": 2.99, "highest_plasma_frequency_eV": 3.09, "resistivity_times_mean_free_path_along_best_axis_1e-16_ohm_m2": 13.1, "resistivity_times_mean_free_path_along_worst_axis_1e-16_ohm_m2": 13.4, "spin_polarisation_of_current_percent": 27}, "ground_state": {"method": "r²SCAN", "program": "dft", "energy_above_hull_meV_per_atom": 69, "magnetic_order": "ferrimagnetic"}, "notes_on_the_results": {"notes": ["The plasma frequency is 2.99 eV in the ab plane and 3.09 along c, with a root mean square of 3.02.", "The resistivity times λ is 13.4 × 10⁻¹⁶ Ω m² in the ab plane and 13.1 along c, with a harmonic mean of 13.3.", "The mean plasma frequency is 2.40 eV for the majority spin and 1.83 eV for the minority spin, which add in squares. In these sums the two spins have 0.40 and 0.44 states per eV and atom, with root-mean-square velocities of 2.63 and 1.90 × 10⁵ m/s. With one relaxation time, the current's spin polarisation is 27%, in favour of the majority spin."]}, "run_times": {"this_property": ["r²SCAN single point with band energies, 5 runs (8 atoms, 864 k-points, spin-polarised): from 12 s (bands at 98 k-points) to 22 s (bands at 320 k-points) on 16 vCPUs (AMD EPYC), summing to 92 s.", "BoltzTraP2, band interpolation and Boltzmann transport, 3 runs (8 atoms, 10 bands): from 7 s (213 irreducible k-points) to 8 s (98 irreducible k-points) on 4 vCPUs (AMD EPYC), summing to 22 s.", "Together these used 26 vCPU-minutes."]}}